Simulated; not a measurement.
{"formula": "FeSe2", "space_group": "Pnnm", "property": "effective masses", "method": {"name": "r²SCAN without spin–orbit coupling or phonons, as the bare bands' conductivity masses, averaged over each edge's carriers at 300 K", "program": "The DFT code and BoltzTraP2 26.3.1", "known_error": "We have no test on the edges of a gap that may lie between d levels, whose masses depend strongly on the functional."}, "notes": ["A carrier's mass is the harmonic mean over directions.", "The distance to the next band is the least at one k-point, among the states within 0.1 eV of the edge.", "Coordinates of k are in the reciprocal axes of the conventional cell."], "caution": "Some of these results are doubtful; see the notes after them.", "values": {"electron_mass_mₑ": 1.6, "electron_masses_by_direction_mₑ": {"along b": 1.2, "along a": 1.6, "along c": 2.2}, "electron_density_of_states_mass_mₑ": 3.2, "effective_density_of_conduction_states_at_300_K_per_cm3": 1.4e+20, "conduction_bottom_at": "zone-boundary point k = (0, 0.5, 0.5)", "distance_to_the_next_conduction_band_eV": 0.0, "hole_mass_mₑ": 0.86, "hole_masses_by_direction_mₑ": {"along a": 0.58, "along c": 0.96, "along b": 1.4}, "hole_density_of_states_mass_mₑ": 1.3, "effective_density_of_valence_states_at_300_K_per_cm3": 3.8e+19, "valence_top_at": "near k = (0.37, 0, 0)", "distance_to_the_next_valence_band_eV": 0.21}, "structure": {"cell": {"a": 4.783, "b": 5.759, "c": 3.583}, "sites": [["Fe", "2a", 0, 0, 0], ["Se", "4g", 0.2134, 0.3697, 0]], "relaxed_in": "r²SCAN", "starting_structure": "a measured one from the Crystallography Open Database"}, "ground_state": {"method": "r²SCAN", "program": "dft", "energy_above_hull_meV_per_atom": 21, "magnetic_order": "none"}, "notes_on_the_results": {"notes": ["Two bands meet at the conduction bottom.", "HSE06 puts the conduction bottom near k = (0, 0.36, 0), so the electrons' masses may differ from these.", "The gap of these bands, 0.79 eV, is well under HSE06's with spin–orbit coupling, 1.57, but HSE06 can overstate the gaps of such compounds, so either may be the nearer.", "The remaining notes are on the crystal's structure and ground state.", "At its size, the gap in r²SCAN is typically 20 to 40% too narrow, by our tests, and can be under half the real one."]}, "run_times": {"this_property": ["r²SCAN single point with band energies, 7 runs (6 atoms, 240 k-points): from 6 s (bands at 44 k-points) to 26 s (bands at 320 k-points) on 4 vCPUs, summing to 1.8 min.", "BoltzTraP2, band interpolation and Boltzmann transport (6 atoms, 4 bands, 628 irreducible k-points): 34 s on 4 vCPUs (AMD EPYC).", "Together these used 9.5 vCPU-minutes."]}}